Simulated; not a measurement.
{"formula": "Sr3SbBO3", "space_group": "P6_3/mmc", "property": "electric field gradients and quadrupole couplings", "method": {"name": "r²SCAN", "program": "dft", "known_error": "In our tests on 74 crystals, 83 quadrupole couplings of various elements lay typically 10% from the measured ones, and within 25% four times in five, though small ones can be far off."}, "notes": ["The gradients are for atoms at rest. Vzz is the tensor's principal value of largest size. A coupling is the size of eQVzz/h, for the isotope's tabulated quadrupole moment Q (Stone, IAEA, INDC(NDS)-0833, 2021). A site's number counts its element's sites in the structure's order.", "Spin–orbit coupling is left out, which can move the gradients at and beside Sb. In our tests it moved some heavy elements' by next to nothing, and Bi's in Bi₂Se₃ by over half.", "The remaining notes are on the crystal's structure and ground state.", "The gap in r²SCAN is typically 20 to 30% too narrow, by our tests.", "With spin–orbit coupling a gap in r²SCAN is usually too narrow, so it needn't be nearer the real one than the gap without."], "structure": {"cell": {"a": 5.344, "c": 13.673}, "sites": [["Sr", "2b", 0, 0, 0.25], ["Sr", "4f", "1/3", "2/3", 0.6112], ["Sb", "2a", 0, 0, 0], ["B", "2c", "1/3", "2/3", 0.25], ["O", "6h", 0.4829, 0.9658, 0.25]], "relaxed_in": "r²SCAN", "starting_structure": "a calculated one, made by putting other elements into a structure from the Materials Project or the Crystallography Open Database and relaxing it with the learned potential PET-OMat"}, "values": {"sites": {"Sr1": {"Vzz_1e21_V_per_m2": 5.44, "asymmetry": 0.0, "isotope": "87Sr", "quadrupole_coupling_size_MHz": 40.1, "highest_NQR_line_MHz": 6.68}, "Sr2": {"Vzz_1e21_V_per_m2": -3.06, "asymmetry": 0.0, "isotope": "87Sr", "quadrupole_coupling_size_MHz": 22.6, "highest_NQR_line_MHz": 3.76}, "Sb": {"Vzz_1e21_V_per_m2": -1.56, "asymmetry": 0.0, "Vzz_axis": "along c (towards a neighbouring Sr)", "isotope": "121Sb", "quadrupole_coupling_size_MHz": 20.4, "highest_NQR_line_MHz": 6.13}, "B": {"Vzz_1e21_V_per_m2": 2.75, "asymmetry": 0.0, "isotope": "11B", "quadrupole_coupling_size_MHz": 2.7, "highest_NQR_line_MHz": 1.35}, "O": {"Vzz_1e21_V_per_m2": -4.83, "asymmetry": 0.78, "isotope": "17O", "quadrupole_coupling_size_MHz": 2.99, "highest_NQR_line_MHz": 0.82}}}, "ground_state": {"method": "r²SCAN", "program": "dft", "energy_above_hull_meV_per_atom": 0, "magnetic_order": "none"}, "notes_on_the_results": {"notes": ["By Löwdin's projections, Sb's p orbital along the axis of Vzz holds 1.36 electrons, and the two across it 1.39 each on average. These counts move charge from anions to cations, so they compare only between sites with like neighbours, and to about 0.03 electron. In our tests an imbalance of under 0.2 electron followed the gradient poorly."]}, "run_times": {"this_property": ["r²SCAN single point with electric field gradients (16 atoms, 147 k-points): 10 s on 4 vCPUs (AMD EPYC).", "r²SCAN single point (16 atoms, 147 k-points): 15 s on 4 vCPUs (AMD EPYC).", "Together these used 1.7 vCPU-minutes."]}}